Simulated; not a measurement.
{"formula": "Sr3Ga3SbSi2O14", "space_group": "P321", "property": "point defect", "of": {"defect": "F on O's site", "site": ["O", "2d", "1/3", "2/3", 0.7812]}, "method": {"name": "DD-RSH-CAM supercell at one k-point, with the atoms held where r²SCAN left them after a search in PBEsol, and corrected for its size", "program": "Our DFT code for the hybrid's energies, with VASP 6.6.1 for the search and the defect's orbitals, our DFT code for the band gap and the permittivities, and pydefect 0.10.1 for the correction", "known_error": "Seventeen donors' levels were 0.19 eV from measured ones on average, but the six deeper than 0.1 eV were 0.4 off and the worst 1.7. Those checks against measurement, and any on this hybrid's levels in the notes, took its energies from VASP, and weren't repeated with our DFT code's, which are used here."}, "notes": ["Charges from +1 to −1 were calculated, in a supercell of 69 atoms whose images lie 9.7 Å apart. There, at one mean-value k-point, away from Γ, VASP relaxed twelve defect structures with PBEsol, and then, with r²SCAN, the best at each charge that the defect held. A relaxation stops, often at its first step in the second functional, once it is predicted to gain under 4 meV more in the first or 8 meV in the second, and that gain is counted. One that runs out of steps may have up to 50 meV left. The size correction (after Kumagai and Oba) uses a static permittivity of 10.7 to 16.2 by axis. Of three sites it is on the one that is lowest at a charge of +1, by 0.31 and 0.44 eV in PBEsol. Its other charges were started only there, and on another site its levels may differ.", "Only the nearest neighbours are listed, so longer bonds may be left out.", "In our tests on nine oxides of Zn, Cd or main-group metals, DD-RSH-CAM's gap was always wider than the measured one, by 0.7 eV on average. So this gap may be too wide, and levels may lie nearer one edge or both than is given.", "The remaining notes are on the crystal's structure and ground state.", "The gap in r²SCAN is typically 20 to 30% too narrow, by our tests."], "caution": "Some of these results are doubtful; see the notes after them.", "values": {"host_band_gap_eV": 7.6, "stable_charges": [1, -1], "transition_levels": [{"charges": "+1/-1", "above_valence_band_eV": 6.65, "below_conduction_band_eV": 0.94}]}, "structure": {"cell": {"a": 8.286, "c": 5.091}, "sites": [["Sr", "3e", 0.4324, 0, 0], ["Ga", "3f", 0.7493, 0, 0.5], ["Sb", "1a", 0, 0, 0], ["Si", "2d", "1/3", "2/3", 0.4674], ["O", "2d", "1/3", "2/3", 0.7812], ["O", "6g", 0.094, 0.2223, 0.7711], ["O", "6g", 0.1681, 0.6952, 0.3348]], "relaxed_in": "r²SCAN", "starting_structure": "a calculated one from the Materials Cloud three-dimensional crystals database, as copied in the data set Massive Atomic Diversity"}, "ground_state": {"method": "r²SCAN", "program": "our DFT code", "energy_above_hull_meV_per_atom": 0, "magnetic_order": "none"}, "notes_on_the_results": {"notes": ["VASP then ran DD-RSH-CAM on three of the defect's structures and on the perfect cell, with the atoms held. Those are the states that were stable in r²SCAN or might become so, and the hybrid hasn't tested any other charge. The valence-band top is the perfect cell's highest level, moved by r²SCAN's step from its k-point to the true top, and the gap of 7.6 eV is DD-RSH-CAM's by our DFT code. These values leave out spin–orbit coupling, which hardly changes the ground state's gap. DD-RSH-CAM's share of exact exchange falls from 100% at short range to 32% at long range, which is the inverse of the crystal's electronic permittivity, and is half way between at 0.3 Å. Our DFT code then ran each of VASP's DD-RSH-CAM supercells again, with its own PAW files, starting from VASP's spins, and sought no other spin. The hybrid's energies and forces, the potentials for its size corrections and the perfect cell's levels are all our DFT code's. VASP's runs give only the shapes and heights of the defect's orbitals, which decide whether a state counts, and the atoms' shares of the spin.", "As the Fermi level rises through the gap, the defect's charge goes from +1 to −1. (+1/−1) lies 6.65 eV above the valence-band top and 0.94 eV below the conduction-band bottom. It takes more than one electron at once (negative U), and there the charge 0 lies 0.71 eV higher.", "Counting from the valence-band top, the study from r²SCAN's energies, in HSE06's gap of 5.5 eV, has (+1/0) at 4.82 eV; (0/−1) at 4.96 eV. That puts (+1/0) 0.70 eV and (0/−1) 0.56 eV below HSE06's conduction-band bottom. That study's energy at a charge of 0 isn't plain r²SCAN's, whose self-interaction tends to spread a carrier. The trapped electron's energy is taken from its orbital, as calculated in the same structure without that carrier. Not all of that study's levels are settled.", "At a charge of +1, it has 1 Si at 1.66 Å, where O had 1 Si at 1.60 Å. At a charge of −1, it has 1 Si at 1.66 Å, where O had 1 Si at 1.60 Å, and one O atom has moved 1.0 Å towards the defect's site.", "At a charge of −1, DD-RSH-CAM leaves a force of 1.1 eV/Å, net of any in the perfect cell, on an atom, so that state might gain up to some tenths of an eV by relaxing. With self-interaction taken out, the study in r²SCAN traps an electron 0.70 eV from the conduction-band bottom, at a charge of 0. Methods can differ by half an eV or more on such a carrier, even on one structure."]}, "run_times": {"this_property": ["Our DFT code, r²SCAN DFPT permittivity and Born charges with their ground state (23 atoms, 36 k-points, further k-points of its own for the field's response): 16 s on 16 vCPUs (AMD EPYC).", "Our DFT code, RPA@r²SCAN dielectric matrix at one q-point with its ground state (23 atoms, 2 k-points, 1,263 empty bands, 150 eV screening cutoff): 42 s on 16 vCPUs (AMD EPYC).", "Our DFT code, DD-RSH-CAM single point (23 atoms, 36 k-points): 74 s on 16 vCPUs (AMD EPYC).", "Our DFT code, DD-RSH-CAM's screened stand-in single point with band energies, 2 runs (23 atoms, 36 k-points): 94 s (bands at 1 k-point) and 2.0 min (bands at 2 k-points) on 16 vCPUs (AMD EPYC).", "Our DFT code, r²SCAN single point (23 atoms, 36 k-points): 17 s on 4 vCPUs (AMD EPYC).", "Our DFT code, HSE06 single point with band energies (23 atoms, 36 k-points, bands at 2 k-points): 90 s on 16 vCPUs (AMD EPYC).", "Our DFT code, r²SCAN single point with band energies (23 atoms, 72 k-points, bands at 4 k-points): 17 s on 4 vCPUs (AMD EPYC).", "Our DFT code, r²SCAN DFPT Γ-point phonons, permittivity and Born charges with their ground state (23 atoms, 36 k-points, further k-points of its own for the field's response): 61 s on 16 vCPUs (AMD EPYC).", "pydefect, finite-size charge corrections, 18 runs: 2 to 3 s each on 4 vCPUs, summing to 41 s.", "Our DFT code, DD-RSH-CAM single point of a supercell, 4 runs (69 atoms, 1 k-point): from 3.8 min to 11 min (spin-polarised) on 4 vCPUs (Intel Xeon), summing to 31 min.", "Its runs, timed or not, include those on the perfect crystal, and the semilocal search for the defect's structures."]}}